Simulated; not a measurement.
{"formula": "LuVO4", "space_group": "P4/nbm", "property": "relaxed structure and formation energy", "method": {"name": "r²SCAN", "program": "dft", "known_error": "On oxides and halides in our tests, it missed measured formation enthalpies by 0.07 eV per atom and volumes by 1% on average. Its competing phases and elements may have used any of our builds. Put on one zero, their energies agreed within 0.13 meV per atom in nine of ten, but about one magnetic run in fifty ended in another state."}, "notes": ["A learned potential took the relaxation's first steps, and DFT finished it. No distortion of lower symmetry was looked for, except any that an order of spins or orbitals brings, so the crystal may be unstable against one.", "The hull is built from a list of measured and predicted phases of these elements, in the same method. Most of those were relaxed by a learned potential and then loosely by DFT, which in a few left the potential's cell as it was.", "In our tests the cohesive energies of 22 transition metals missed by 0.4 eV per atom on average, and a compound carries its elements' errors in proportion.", "The formation energy is relative to hcp Lu (ferromagnetic in r²SCAN, unlike the real metal; the moments lower that metal by about 25 meV per Lu atom), bcc V and O₂ molecules.", "In our tests on thirteen oxides of pentavalent V, the gap in r²SCAN was from 13% narrower than the measured one to 30% wider, and more often wider."], "structure": {"origin_choice": 2, "cell": {"a": 5.335, "c": 4.714}, "sites": [["Lu", "2a", 0.25, 0.25, 0], ["V", "2d", 0.75, 0.25, 0.5], ["O", "8m", 0.0767, 0.9233, 0.2587]], "relaxed_in": "r²SCAN", "before_relaxation": {"source": "a calculated one from the Open Quantum Materials Database", "space_group": "P2/c", "cell": {"a": 4.866, "b": 5.217, "c": 5.109, "beta": 98.24}, "sites": [["Lu", "2e", 0, 0.2449, 0.25], ["V", "2f", 0.5, 0.6905, 0.25], ["O", "4g", 0.2536, 0.0889, 0.6115], ["O", "4g", 0.2661, 0.4325, 0.9883]]}}, "values": {"formation_energy_eV_per_atom": -3.173, "energy_above_hull_meV_per_atom": 75, "cohesive_energy_eV_per_atom": 6.57, "band_gap_eV": 2.49, "gap_is_direct": true, "least_direct_gap_eV": 2.49, "density_g_per_cm3": 7.18, "volume_Å3_per_atom": 11.18, "magnetic_order": "none", "dimensions_of_bonding": 3, "is_polar": false, "nearest_neighbours_Å": {"V–O": 1.73, "Lu–O": 2.32}, "neighbours": {"Lu": "8 O at 2.32 Å [LuO₈ square antiprism]", "V": "4 O at 1.73 Å [VO₄ tetrahedron, angles 98 to 116°]", "O": "1 V at 1.73 Å and 2 Lu at 2.32 Å"}, "shortest_distances_of_other_pairs_Å": {"Lu–V": 3.56, "Lu–Lu": 3.77, "V–V": 3.77}, "lowest_mixture_of_other_formulas": [{"formula": "V2O5", "space_group": "P4/n", "share_of_atoms": 0.583, "formation_energy_eV_per_atom": -2.478, "structure_is_from": "our own calculations"}, {"formula": "Lu2O3", "space_group": "Ia-3", "share_of_atoms": 0.417, "formation_energy_eV_per_atom": -3.86, "structure_is_from": "the Materials Project"}], "energy_above_that_mixture_meV_per_atom": -119}, "measured": ["Measured on LuVO4 (I41/amd): band gap 3.87 eV (luminescence excitation spectra).", "Measured on LuVO4 (I41/amd): band gap 3.8 eV (single crystal).", "Measured on LuVO4 (I41/amd): band gap 3.79 eV (normal-incidence reflectance maximum).", "Measured on LuVO4 (zircon-type, I41/amd): density 6.266 g/cm³ (single crystal, 296 K, X-ray density, single-crystal X-ray diffraction).", "Measured on LuVO4 (I41/amd): optical gap 3.76 eV (at an unstated temperature, by optical absorption, on a single crystal).", "Measured on LuVO4 (I41/amd): volume 12.80 Å³/atom (298 K, diffraction)."], "notes_on_the_results": {"notes": ["The crystal's relaxation began in space group P2/c with 12 atoms in the primitive cell, and ended within 0.03 Å of the higher symmetry of space group P4/nbm.", "Through its 8 O, Lu shares edges with 4 Lu, and corners with 8 V. Through its 4 O, V shares corners with 8 Lu.", "The crystal lies 75 meV per atom above another structure of this formula, a measured one (COD 9013518) in space group I4_1/amd. That structure has a formation energy of −3.248 eV per atom and 12.7 Å³ per atom, and is listed with 12 atoms in its primitive cell. On its own mesh of k-points, that structure's gap is 3.3 eV in r²SCAN.", "The V₂O₅ in the mixture lies 12 meV per atom below a measured form, which is in space group Pmmn (COD 2020756).", "No moments survive from a start with parallel spins.", "The band gap is direct, at Γ."]}, "run_times": {"relaxation_and_ground_state": ["The learned potential PET-OMat, first guess at the structure, which DFT may not use (12 atoms): 11 s on 4 vCPUs (AMD EPYC).", "r²SCAN single point (12 atoms, 72 k-points, spin-polarised): 12 s on 4 vCPUs (AMD EPYC).", "r²SCAN relaxation, 2 runs (12 atoms, 72 k-points): 11 s (2 steps) and 32 s (10 steps) on 4 vCPUs (AMD EPYC).", "r²SCAN relaxation (12 atoms, 280 k-points, 2 steps): 9 s on 16 vCPUs (AMD EPYC).", "r²SCAN single point with band energies (12 atoms, 72 k-points, bands at 126 k-points): 6 s on 16 vCPUs (AMD EPYC).", "r²SCAN single point with band energies (12 atoms, 72 k-points, bands at 5 k-points): 9 s on 4 vCPUs (AMD EPYC).", "Together these used 9.0 vCPU-minutes."]}}